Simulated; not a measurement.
{"formula": "LiZn(CO3)(OH)", "space_group": "Pmn2_1", "property": "point defect", "of": {"defect": "Li vacancy"}, "method": {"name": "DD-RSH-CAM supercell at one k-point, with the atoms held where r²SCAN left them after a search in PBEsol, and corrected for its size", "program": "VASP 6.6.1, with our DFT code for the band gap and the permittivities, and pydefect 0.10.1 for the correction"}, "notes": ["Charges from +3 to −1 were calculated, in a supercell of 96 atoms whose images lie 10.6 Å apart. There, at one mean-value k-point, away from Γ, VASP relaxed 15 defect structures with PBEsol, and then, with r²SCAN, the best at each charge that the defect held. A relaxation stops, often at its first step in the second functional, once it is predicted to gain under 4 meV more in the first or 8 meV in the second, and that gain is counted. One that runs out of steps may have up to 50 meV left. The size correction (after Kumagai and Oba) uses a static permittivity of 4.6 to 7.7 by axis.", "VASP then ran DD-RSH-CAM on four of the defect's structures and on the perfect cell, with the atoms held. Those are the states that were stable in r²SCAN or might become so, and the hybrid hasn't tested any other charge. The valence-band top is the perfect cell's highest level, moved by r²SCAN's step from its k-point to the true top, and the gap of 9.0 eV is DD-RSH-CAM's by our DFT code. DD-RSH-CAM's share of exact exchange falls from 100% at short range to 40% at long range, which is the inverse of the crystal's electronic permittivity, and is half way between at 0.3 Å.", "Only the nearest neighbours are listed, so longer bonds may be left out.", "In our tests on nine oxides of Zn, Cd or main-group metals, DD-RSH-CAM's gap was always wider than the measured one, by 0.7 eV on average. So this gap may be too wide, and levels may lie nearer one edge or both than is given.", "The remaining notes are on the crystal's structure and ground state.", "The gap in r²SCAN is typically 20 to 30% too narrow, by our tests."], "caution": "Some of these results are doubtful; see the notes after them.", "structure": {"cell": {"a": 3.305, "b": 5.292, "c": 9.531}, "sites": [["Li", "2a", 0, 0.1668, 0], ["Zn", "2a", 0, 0.4295, 0.338], ["H", "2a", 0, 0.6283, 0.029], ["C", "2a", 0, 0.9413, 0.2715], ["O", "2a", 0, 0.1485, 0.1996], ["O", "2a", 0, 0.5258, 0.9436], ["O", "2a", 0, 0.728, 0.2079], ["O", "2a", 0, 0.9549, 0.4061]], "relaxed_in": "r²SCAN", "starting_structure": "a calculated one from the Open Quantum Materials Database"}, "values": {"host_band_gap_eV": 9.03, "stable_charges": [1, -1], "further_charges_may_be_stable": true, "transition_levels": [{"charges": "+1/-1", "above_valence_band_eV": 2.77, "below_conduction_band_eV": 6.26}]}, "ground_state": {"method": "r²SCAN", "program": "our DFT code", "energy_above_hull_meV_per_atom": 0, "magnetic_order": "none"}, "notes_on_the_results": {"notes": ["As the Fermi level rises through the gap, the defect's charge goes from +1 to −1. (+1/−1) lies 2.77 eV above the valence-band top and 6.26 eV below the conduction-band bottom. It takes more than one electron at once, but there the charge 0 lies 0.02 eV higher, so near that a negative U isn't shown.", "Counting from the valence-band top, the study from r²SCAN's energies, in HSE06's gap of 5.9 eV, has (0/−1) at 1.91 eV. That puts (0/−1) 4.01 eV below HSE06's conduction-band bottom. That study's energy at a charge of 0 isn't plain r²SCAN's, whose self-interaction tends to spread a carrier. The trapped hole's energy is taken from its orbital, as calculated in the same structure without that carrier.", "At a charge of −1, its 4 nearest O (at first 1.90 to 1.99 Å away) move by up to 0.3 Å outwards. At a charge of +1, one O atom nearby moves 1.4 Å towards the site, and then has 1 C at 1.37 Å and 1 O at 1.48 Å, while one other O atom moves 0.7 Å towards the site.", "At a charge of +1, DD-RSH-CAM leaves a force of 2.5 eV/Å, net of any in the perfect cell, on an atom, so that state might gain up to some tenths of an eV by relaxing. With self-interaction taken out, the study in r²SCAN traps a hole 1.91 eV from the valence-band top, at a charge of 0. Methods can differ by half an eV or more on such a carrier, even on one structure.", "No starting structure put a second hole into the first one's distortion, so a state with two may lie lower than any here, which would deepen its level or add one."], "on_the_method": {"known_error": "This sort of defect wasn't checked systematically, but donors' levels deeper than 0.1 eV were 0.4 eV from measured ones on average, and anion vacancies' 0.2 eV."}}, "run_times": {"this_property": ["Our DFT code, r²SCAN DFPT permittivity and Born charges with their ground state (16 atoms, 60 k-points, further k-points of its own for the field's response): 11 s on 16 vCPUs (AMD EPYC).", "Our DFT code, RPA@r²SCAN dielectric matrix at one q-point with its ground state (16 atoms, 4 k-points, 695 empty bands, 150 eV screening cutoff): 10 s on 16 vCPUs (AMD EPYC).", "Our DFT code, DD-RSH-CAM single point (16 atoms, 30 k-points): 24 s on 16 vCPUs (AMD EPYC).", "Our DFT code, DD-RSH-CAM's screened stand-in single point with band energies (16 atoms, 30 k-points, bands at 3 k-points): 45 s on 16 vCPUs (Intel Xeon).", "Our DFT code, r²SCAN single point (16 atoms, 60 k-points): 9 s on 4 vCPUs (Intel Xeon).", "Our DFT code, HSE06 single point with band energies (16 atoms, 30 k-points, bands at 3 k-points): 36 s on 16 vCPUs (AMD EPYC).", "Our DFT code, r²SCAN single point with band energies (16 atoms, 150 k-points, bands at 4 k-points): 14 s on 4 vCPUs (Intel Xeon).", "Our DFT code, r²SCAN DFPT Γ-point phonons, permittivity and Born charges with their ground state (16 atoms, 60 k-points, further k-points of its own for the field's response): 35 s on 16 vCPUs (AMD EPYC).", "pydefect, finite-size charge corrections, 26 runs: 2 to 4 s each on 4 vCPUs, summing to 67 s.", "Its runs, timed or not, include those on the perfect crystal, and the semilocal search for the defect's structures."]}}